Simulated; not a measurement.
{"formula": "LaYCu10", "space_group": "Pmmm", "property": "orbital make-up of the electronic states", "method": {"name": "r²SCAN, with Löwdin's projections of the states", "program": "our DFT code", "known_error": "In our tests on 61 crystals, our DFT code and VASP agreed within 0.05 eV on a centre and 1 point on a share nine times in ten, but another choice of orbitals often changes a share by 10 to 60% of itself, and typically moves a centre by 0.1 eV, or by 0.3 for an early metal's d and 0.7 for a metal's p."}, "notes": ["Our DFT code projects the states on free atoms' orbitals, made orthogonal by Löwdin's method, and our own script averages over energy, so counts and shares are approximate.", "A shell's centre is the mean energy of the middle 80% of its filled states, over all its element's atoms, and its marks are the means around their 10% and 90% points. Its count includes its share of the bonds, so a formally empty shell has one too.", "Energies are from the Fermi level, and states are counted down to −12 eV, or −17 for La 5d and Y 4d. A shell may have gaps between its marks, so its centre is a mean and needn't be a level. Weight in a distant band can pull a mark far out, and the centre too.", "Densities of states are of both spins, and are converged to about 5%, except beside narrow peaks and in dips. Those at the Fermi level are averaged over about 0.1 eV, so beside a steep edge they take in its tail.", "The d shells of La and Y are wide enough to take in part of the neighbours' states, so their weight in the filled states and at the Fermi level can be too high.", "The f shell of La is empty in the free atom, so its count is mixed in from other states, and its weight in the filled states and at the Fermi level depends much on the projection."], "caution": "Some of these results are doubtful; see the notes after them.", "structure": {"cell": {"a": 4.055, "b": 5.069, "c": 8.775}, "sites": [["La", "1a", 0, 0, 0], ["Y", "1g", 0, 0.5, 0.5], ["Cu", "1d", 0.5, 0, 0.5], ["Cu", "1f", 0.5, 0.5, 0], ["Cu", "2q", 0, 0, 0.3385], ["Cu", "2r", 0, 0.5, 0.1725], ["Cu", "4v", 0.5, 0.254, 0.2568]], "relaxed_in": "r²SCAN", "starting_structure": "a calculated one from the Alexandria database"}, "values": {"filled_shells": {"La 5d": {"electrons_per_atom": 2.5, "centre_eV": -2.83, "lower_mark_eV": -5.7, "upper_mark_eV": -0.3}, "La 4f": {"electrons_per_atom": 0.2, "centre_eV": -2.5, "lower_mark_eV": -4.5, "upper_mark_eV": -0.3}, "Y 4d": {"electrons_per_atom": 2.2, "centre_eV": -2.83, "lower_mark_eV": -5.6, "upper_mark_eV": -0.3}, "Cu 3d": {"electrons_per_atom": 9.7, "centre_eV": -3.23, "lower_mark_eV": -4.4, "upper_mark_eV": -2.2}}, "states_at_the_fermi_level_per_eV_per_atom": 0.52, "mean_states_per_eV_per_atom_in_ranges_from_the_fermi_level": {"−1.5 to 0 eV": 0.38, "−0.3 to 0 eV": 0.46, "0 to 0.3 eV": 0.62, "0 to 1.5 eV": 0.5}, "shares_at_the_fermi_level_percent": {"Cu 3d": 22, "La 5d": 19, "Y 4d": 16, "La 4f": 1, "the rest": 41}, "states_at_the_fermi_level_per_eV_per_atom_of_its_element": {"La 5d": 1.2, "La 4f": 0.09, "Y 4d": 1.03, "Cu 3d": 0.14}}, "ground_state": {"method": "r²SCAN", "program": "our DFT code", "energy_above_hull_meV_per_atom": 0, "magnetic_order": "none"}, "notes_on_the_results": {"notes": ["Within 1.5 eV of the Fermi level the density of states, per eV and atom and averaged over about 0.1 eV, is highest (0.65) at +0.25 eV. Within 1.5 eV of the Fermi level it is lowest (0.29) at −1.00 eV.", "The rest of the states lies in shells that aren't named, such as most elements' outer s, or in no orbital, as between the atoms. At the Fermi level it is so large that the named shells are a poor description. Most metals' empty p shells aren't projected on, so their neighbours' counts and shares take in part of that weight."]}, "run_times": {"this_property": ["Our DFT code, r²SCAN single point with density of states (12 atoms, 252 k-points, 1,664-point k-mesh for the density of states): 48 s on 16 vCPUs (AMD EPYC)."]}}